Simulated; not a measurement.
{"subject": "Diffusion of one Ir adatom on Co(0001) under 3% of biaxial tension", "series": ["Adatoms on Co(0001) under 3% of biaxial tension, in which the adatom changes", "Ir adatoms on Co(0001), under strain, in which the biaxial strain changes"], "substrate": "The cell has Co₆₄ and one adatom, in 10.36 × 10.36 Å at 60°, and is 22.0 Å high. It was cut from the hcp crystal (a = 2.516 Å in RPBE, and r²SCAN+rVV10's c/a of 1.626), with close-packed rows along x, and its lowest 32 atoms are held. In RPBE the slab's moments of over 0.3 μB are all parallel. The clean slab was relaxed in each semilocal method, also from one random shake, which found nothing lower by over 0.02 eV. No other reconstruction was tried, whatever the real face does.", "method": {"RPBE": "Plane-wave PAW in the DFT code, with a cutoff of 420 eV (the middle of a smooth one), 3 × 3 k-points centred on Γ, Gaussian smearing of 0.15 eV extrapolated to zero, and a dipole correction. Spin is collinear, with a free moment. Each site and saddle is converged to 0.03 eV/Å on DFT's own forces, and each saddle's DFT curvature along its path is negative or nearly zero, unless a doubt says otherwise. Forces had an SCF tolerance of 1e-6 eV an atom, which is looser than the default. Each energy had the default, and the program's search for lower electronic states. In a magnetic slab that search keeps the order of the slab's moments.", "r²SCAN+rVV10": "Converged in the same way at its own lattice constant (-2.1%), with a cutoff of 570 eV. Its points began at RPBE's, and it had no search of its own for other sites or paths.", "search": "The learned potential PET-OMat-S v1.0.0, corrected to this case's 11 RPBE points, proposed the structures. From 6 unlike places it found 2 sites and traced 2 paths between sites, and 4 exchanges with one surface atom, of which DFT followed the lowest if it came within about 0.6 eV of the hops. Every energy here is DFT's, but which sites a saddle joins, and the stability of each point in other directions, rest on that corrected potential. An exchange that DFT didn't follow can still end far below the adatom's lowest site.", "left_out": "The energies have no zero-point or thermal part, and no spin–orbit coupling. The cell is neutral, and the surface has no defects but those named."}, "known_errors": ["No measurement on a strained, capped, alloyed or partly covered metal was compared. Against 87 measured barriers on flat faces, mostly of metals, r²SCAN+rVV10's median error is 26% (0.08 eV), more often too high than too low, which misses our mark of 20%. Between cases that share an adatom or a substrate and differ by over 0.1 eV, it has the right order in 169 of 186 pairs, with a mean error of 47% of the mean difference. The measurements have errors too, and those of different laboratories sometimes differ severalfold. On the 67 that all three have, the median errors are 25% in r²SCAN+rVV10, 26% in PBEsol and 19% in RPBE.", "Against 26 measured adsorption energies of metal atoms, nearly all on metals, r²SCAN+rVV10's median error is 26% (0.53 eV; always guessing the measured median gives 15%), and it binds too strongly in 21. That misses our mark of 10%.", "A harder search from other starts, begun on another potential, was made for 24 random cases of this sort. It changed none of 31 barriers by over 0.03 eV, and 2 more had a value in only one of the searches. Rearranged structures are only met by chance, and it met one over 0.1 eV below the usual search's lowest in 1 of those cases. In one its lowest site was 1.6 eV (20%) higher.", "In 15 random cases on flat metals, two more layers with a finer k-mesh and more vacuum changed barriers by a mean of 0.01 eV (2% of their mean size) and at most 0.03 eV, and adsorption energies by a mean of 0.04 eV (1% or less of their mean size) and at most 0.14 eV. In 1 case the larger cell gave no barrier. In one more the two cells' lowest sites were unlike structures, 2.8 eV apart.", "In 11 random cases on flat metals, a wider cell changed barriers by a mean of 0.01 eV (3% of their mean size) and at most 0.07 eV, and adsorption energies by a mean of 0.04 eV (1% of their mean size) and at most 0.11 eV. In one more the two cells' lowest sites were unlike structures, 1.1 eV apart."], "meanings": "An adsorption energy is from the clean slab and the free atom, and is negative where the atom binds. A barrier for hopping is the highest saddle on the lowest route that was found from the adatom's lowest site to a copy of it, less that site's energy. A structure counts as rearranged, and not as a site, if an atom of the slab has left its place, or if the adatom lies over 2 Å below where it would touch the slab from above (by covalent radii).", "energies_eV": {"barrier for hopping, in the easiest direction": {"RPBE": 0.153, "r²SCAN+rVV10": 0.071}, "adsorption energy": {"RPBE": -5.106, "r²SCAN+rVV10": -5.972}}, "rates_per_second": {"about": "At 25, 100, 250 and 400 °C, for crossing one copy of that saddle from the site that its barrier counts from, by transition-state theory with no tunnelling or recrossing. Every method takes RPBE's prefactors, which treat the adatom alone, on a held slab, as a quantum harmonic oscillator. The prefactors haven't been checked against measurements, and an error of 0.1 eV in a barrier changes a rate 49-fold at 25 °C and 5.6-fold at 400 °C.", "hopping, in the easiest direction": {"prefactor": "2.0e12, 2.0e12, 2.0e12, 2.0e12 (from vibrations of 2.3, 2.3 and 4.5 THz at the site, and 2.8 and 4.4 THz across the saddle)", "RPBE": "5.2e9, 1.7e10, 6.8e10, 1.4e11", "r²SCAN+rVV10": "1.3e11, 2.2e11, 4.2e11, 5.9e11"}}, "routes_in_RPBE": {"barrier for hopping, in the easiest direction": "Routes of this height span the whole plane. On the corrected potential one of them has 2 moves, of 1.5 and 1.5 Å, and advances by (1.3, -2.2) Å."}, "sites_and_saddles_in_RPBE": {"lowest site": {"place": "an hcp hollow (above an atom of the second layer)", "nearest_neighbours_A": "3 Co at 2.36", "height_over_the_clean_slab's_outermost_atom_A": 1.78, "most_displaced_atom_of_the_slab": "Co, by 0.12 Å", "adatom's_Bader_charge_e": -0.49, "adatom's_Hirshfeld_moment_muB_along_the_top_layer's": 1.46, "change_in_the_work_function_eV": -0.16, "atoms_around_the_adatom_A": "Ir 0.00 0.00 0.00; Co -1.39 -0.80 -1.73; Co 0.00 1.60 -1.73; Co 1.39 -0.80 -1.73; Co -2.59 1.50 -1.76; Co 0.00 -3.00 -1.76; Co 2.60 1.50 -1.76; Co 0.00 0.00 -3.68"}, "saddle of the hop": {"energy_over_the_lowest_site_eV": 0.153, "place": "0.4 Å from a bridge", "nearest_neighbours_A": "2 Co at 2.33, 1 Co at 2.48", "height_over_the_clean_slab's_outermost_atom_A": 1.77, "most_displaced_atom_of_the_slab": "Co, by 0.19 Å", "adatom's_Bader_charge_e": -0.51, "adatom's_Hirshfeld_moment_muB_along_the_top_layer's": 1.47, "change_in_the_work_function_eV": -0.17, "adatom's_rough_share_of_the_motion_along_the_path": 0.68, "atoms_around_the_adatom_A": "Ir 0.00 0.00 0.00; Co 1.05 1.10 -1.76; Co -0.43 -1.46 -1.76; Co -1.61 0.93 -1.65; Co 2.19 -1.26 -1.70; Co -0.35 3.22 -1.77; Co -2.97 -1.31 -1.77; Co 0.94 -0.54 -3.68; Co -0.35 1.70 -3.69; Co -1.65 -0.54 -3.69; Co 3.57 0.96 -1.78; Co 0.95 -3.57 -1.78"}, "other site 1": {"energy_over_the_lowest_site_eV": 0.131, "place": "an fcc hollow (above no atom of the second layer)", "nearest_neighbours_A": "3 Co at 2.37", "height_over_the_clean_slab's_outermost_atom_A": 1.83, "most_displaced_atom_of_the_slab": "Co, by 0.10 Å", "adatom's_Bader_charge_e": -0.49, "adatom's_Hirshfeld_moment_muB_along_the_top_layer's": 1.5, "change_in_the_work_function_eV": -0.19, "atoms_around_the_adatom_A": "Ir 0.00 0.00 0.00; Co 1.37 0.79 -1.77; Co 0.00 -1.58 -1.77; Co -1.37 0.79 -1.77; Co 2.59 -1.50 -1.81; Co 0.00 3.00 -1.81; Co -2.60 -1.50 -1.81; Co 1.29 -0.75 -3.74; Co 0.00 1.49 -3.74; Co -1.30 -0.75 -3.74"}}, "clean_surface": {"work_function_eV": {"RPBE": 4.61, "r²SCAN+rVV10": 4.91}, "top_layer's_d_band_centre_from_the_Fermi_level_eV": {"RPBE": {"Co": -1.32}}, "largest_Hirshfeld_moment_of_an_atom_muB": {"RPBE": 1.84, "r²SCAN+rVV10": 1.9}}, "free_atom": {"moment_muB": {"RPBE": 3.0, "r²SCAN+rVV10": 3.0}}, "run_times": ["r²SCAN+rVV10 relaxation of a bulk metal in the DFT code (2 atoms): 14 s on 8 vCPUs (AMD EPYC).", "r²SCAN+rVV10 relaxation of a clean slab (64 atoms): 329 s on 16 vCPUs (AMD EPYC).", "RPBE relaxation of a bulk metal in the DFT code (2 atoms): 13 s on 8 vCPUs (AMD EPYC).", "RPBE relaxation of a clean slab, 2 runs (64 atoms): 28 to 183 s each on 16 vCPUs (AMD EPYC).", "search for sites and paths on the learned potential PET-OMat-S v1.0.0 (65 atoms): 191 s on 8 vCPUs (AMD EPYC).", "RPBE single points that steer the search in the DFT code, 2 runs (65 atoms): 105 to 163 s each on 16 vCPUs (AMD EPYC, Intel Xeon).", "search for sites and paths on the learned potential PET-OMat-S v1.0.0, corrected to the DFT points so far, 3 runs (65 atoms): 54 to 337 s each on 8 vCPUs (AMD EPYC, Intel Xeon).", "RPBE points that settle a minimum, and its search for lower states, in the DFT code, 2 runs (65 atoms): 295 to 405 s each on 16 vCPUs (AMD EPYC 9755, Intel Xeon 6975P-C).", "RPBE points that settle a saddle, and its search for lower states, in the DFT code (65 atoms): 565 s on 16 vCPUs (Intel Xeon).", "RPBE single point of a clean slab, with the search for lower states, in the DFT code (64 atoms): 162 s on 16 vCPUs (AMD EPYC).", "RPBE states of a free atom in the DFT code (1 atoms): 49 s on 8 vCPUs (AMD EPYC).", "RPBE single points for the adatom's vibrations in the DFT code, 2 runs (65 atoms): 219 to 772 s each on 16 vCPUs (AMD EPYC, Intel Xeon).", "r²SCAN+rVV10 single point of a clean slab, with the search for lower states, in the DFT code (64 atoms): 433 s on 16 vCPUs (AMD EPYC).", "r²SCAN+rVV10 states of a free atom in the DFT code (1 atoms): 242 s on 8 vCPUs (AMD EPYC).", "r²SCAN+rVV10 points that settle a minimum, and its search for lower states, in the DFT code, 2 runs (65 atoms): 392 to 1,336 s each on 16 vCPUs (AMD EPYC, Intel Xeon).", "r²SCAN+rVV10 points that settle a saddle, and its search for lower states, in the DFT code (65 atoms): 784 s on 16 vCPUs (AMD EPYC)."]}